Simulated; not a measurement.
{"film": "amorphous Ga–Zn oxide (Ga:Zn = 1:1)", "defect": "one H in an oxygen vacancy", "method": "Plane-wave PAW DFT in VASP 6.6.1, with the potentials In_d, Ga_d_GW, Zn, O and H, at 450 eV, in a periodic amorphous cell of about 72 metal atoms, made self-consistent at the one k-point (¼, ¼, ¼). Each run begins with a rough one in PBEsol, which in a charged cell gives a BRMIX warning, as it starts from neutral atoms. Every run is a single point at a structure that r²SCAN relaxed in our DFT code, in a cell that a learned potential had quenched. A defect's structure is a minimum from a search about one site. It needn't be the lowest there, nor its charge the stable one. The cell has one defect for about 100 O, and a uniform background cancels any charge. Its O are matched to the perfect film's by the least movement, which also names any vacant site, and a distance from the defect is from the nearest of that site and its H. r²SCAN and LAK are meta-GGAs, and HSE06 is a screened hybrid. A shift is a core electron's binding energy, as XPS sees it, less its element's mean in the perfect cell. An initial-state shift has no hole, and is that of the depth of r²SCAN's 1s level, for the metals too. A shift with the hole comes from the cost in total energy of taking an electron from one atom's O 1s, In 3d, Ga 2p or Zn 2p shell and out of the cell, while the valence electrons relax, without spin, and the atoms and the other core electrons are held. That cost less the 1s level's depth is set against its mean over eight O, or two atoms of that metal, drawn at random from the perfect cell, and the difference is added to the initial-state shift. A defect's cell is aligned with the perfect one on the levels of the half of the atoms that lie furthest from the defect. The atoms described are any hydroxyl's O, the nearest metal to any H on metal and, where electrons are trapped, the nearby metal or pair of metals whose spheres gain most s electrons in r²SCAN. Beside an H, those must also match the metals that hold the electrons in our DFT code. If that leaves no O or no metal, the most changed one is added, which is that within 4 Å whose 1s level the defect moves most, up or down. In, Ga and Zn count as bonded to O within 2.65, 2.35 and 2.5 Å, and to H within 2.45, 2.2 and 2.25, and H to O within 1.3.", "film's_making": "The film is modelled by 8 cubic, periodic and stoichiometric cells of 162 atoms, with no surface and no hydrogen of their own. A learned potential cooled each from a melt, at 10 K/ps from 1,900 to 700 K, at no pressure. r²SCAN relaxed the cells to zero pressure, though a cube keeps a shear stress of about 1 GPa, and aged them: it put a vacancy (neutral, and +2) or a proton at each O, or a hydride beside each metal atom, relaxed, undid that and relaxed again, and kept any form that was over 0.04 eV lower with no O–O or metal–metal bond. A wider search can still find lower ones. A sputtered or ALD film isn't made so, and its structure may differ.", "known_errors": "An initial-state shift can have the wrong sign beside a defect: in our first 450 or so defects, r²SCAN's hole added 0.4 to 1.0 eV at a hydroxyl, and took 0.3 to 1.0 eV from a metal with trapped electrons, 0.2 ± 0.1 from a hydride's metal and 0.1 ± 0.2 from an O beside a vacancy. Beside a charged defect that was alone, with no free carriers, the shifts would be roughly 0.2 eV higher for each positive charge and lower for each negative one, which can be 100% of them, and that isn't added. The few drawn atoms leave the zero of the shifts with a hole unsure by about 0.04 eV, or 8% of a shift of 0.5 eV. In five defects' cells, a cutoff of 600 eV or four k-points moved r²SCAN's shifts by at most 0.01 eV, or 2% of their mean size. Between gases, such shifts were within about 5% of those of PySCF with all electrons, though each metal had only two or three gases. No larger cell was tried, and no second code has repeated a film.", "lab_check": "Against hydroxyls' measured O 1s shifts in eight crystalline hydroxides and oxyhydroxides, r²SCAN's were 14% (0.16 eV) off on average, mostly too small, which passes our bar of 25%. LAK's and HSE06's were 12% off. In amorphous InGaZnO₄, ZnGa₂O₄ and ZnAl₂O₄, seven separations of O 1s from a metal's line, less the same in that metal's own oxide, were 92% (0.23 eV) off in r²SCAN, which misses that bar, though the sources themselves scatter by 0.1 to 0.3 eV. The shifts of metal–metal bonds in GaSe and InSe had the right sign and were 33% too small, but are too few for a test. No shift at a vacancy or a hydride was checked.", "series": "XPS shifts: single H atoms in oxygen vacancies in amorphous Ga–Zn oxide (Ga:Zn = 1:1)", "cell": {"name": "cell 7, site 82", "atoms_with_no_defect": "Ga36 Zn36 O90", "side_Å": 12.69, "film's_density_g/cm³": 5.17}, "charge": "+1", "hydrogen_is": "H on metal", "metals_about_the_vacant_site_in_the_perfect_film": "GaZn2", "atoms_within_4_Å_of_the_defect_or_described_below,_by_their_numbers_in_this_cell,_xyz_in_Å": "the vacant site: 0.64 0.02 0.02; H 161: 0.00 0.00 0.00; Zn 47: -0.74 0.43 -1.41; Ga 2: -0.63 0.25 1.64; Zn 52: 2.30 1.55 0.43; O 150: 0.66 1.69 1.74; O 131: -1.71 -1.26 1.38; O 121: 1.57 -1.45 -2.22; Zn 57: -2.03 -1.97 -0.35; O 83: 3.14 0.73 -1.18; Ga 33: 1.91 0.39 -2.54; O 104: 0.41 1.39 -2.56; O 76: -1.75 -1.10 -2.17; O 144: -2.07 1.65 1.62; O 74: -2.42 1.38 -1.38; O 97: 0.27 -3.16 -0.26; O 117: 0.28 -0.44 3.19; Ga 15: 1.94 -2.77 -1.00; Ga 31: 0.13 3.30 0.98; O 147: 1.61 3.38 -0.09; Ga 26: -2.63 2.49 0.06; O 91: 3.36 -2.57 0.17; O 143: -1.21 3.68 -0.25", "atoms": [{"line": "O 1s of atom 150", "is": "the most changed O within 4 Å", "neighbours_(and_how_many_O_each_metal_has)": "Ga at 1.86 Å (4 O), Ga at 1.94 Å (4 O), Zn at 2.10 Å (4 O), Zn at 2.25 Å (5 O)", "from_the_defect_Å": 2.4, "in_the_perfect_film": "Ga at 1.88 Å (5 O), Ga at 1.89 Å (4 O), Zn at 1.95 Å (5 O), Zn at 2.47 Å (5 O)", "moved_from_there_Å": 0.48, "initial-state_shift_in_r²SCAN_eV": 0.38, "of_which_the_change_from_the_perfect_film_eV": 0.76, "shift_with_the_hole_eV": {"r²SCAN": 0.2, "LAK": 0.2, "HSE06": 0.23}}, {"line": "Zn 2p of atom 47", "is": "the nearest metal to an H on metal", "neighbours": "O at 1.88, 1.93 and 1.99 Å; H at 1.65 Å; nearest metal Ga at 2.88 Å", "from_the_defect_Å": 1.65, "in_the_perfect_film": "O at 1.91, 1.94, 1.94 and 2.04 Å; nearest metal Ga at 2.84 Å", "moved_from_there_Å": 0.17, "initial-state_shift_in_r²SCAN_eV": 0.66, "of_which_the_change_from_the_perfect_film_eV": 0.63, "shift_with_the_hole_eV": {"r²SCAN": 0.2, "LAK": 0.14, "HSE06": 0.19}}], "other_atoms_within_4_Å": {"columns": "the atom (and its neighbours), its distance from the defect in Å, its initial-state shift in r²SCAN, and the change in that from the perfect film, in eV", "rows": ["Ga 2 (4 O and 1 H, was 4 O) 1.78 0.60 0.64", "Zn 52 (4 O, was 5 O) 2.30 0.68 0.65", "O 131 (Ga2Zn) 2.53 0.22 -0.17", "O 121 (Ga2Zn) 2.84 0.30 0.19", "Zn 57 (4 O) 2.85 0.36 -0.06", "O 83 (GaZn3) 2.86 0.73 0.39", "Ga 33 (4 O) 2.88 0.40 0.21", "O 104 (GaZn2) 2.93 0.12 0.27", "O 76 (Ga2Zn2) 3.00 0.62 0.07", "O 144 (Ga2Zn) 3.10 0.36 0.65", "O 74 (Ga2Zn) 3.11 0.15 -0.04", "O 97 (Ga2Zn) 3.18 0.20 0.06", "O 117 (Ga2Zn) 3.22 -0.13 0.20", "Ga 15 (4 O) 3.24 0.08 0.06", "Ga 31 (4 O, was 5 O) 3.44 0.23 0.38", "O 147 (GaZn3) 3.50 -0.10 0.23", "Ga 26 (4 O) 3.63 0.41 0.36", "O 91 (Ga3) 3.76 -0.26 -0.04", "O 143 (Ga3) 3.88 0.54 0.63"]}, "initial-state_shifts_in_r²SCAN_of_the_cell's_89_O": {"mean_change_from_the_perfect_film_of_the_13_within_4_Å_eV": 0.25, "greatest_eV": {"here": 0.77, "at_the_same_sites_in_the_perfect_film": 0.78}, "number_over_+0.8_eV": {"here": 0, "at_the_same_sites_in_the_perfect_film": 0}}, "rough_addition_to_the_shifts_beside_the_defect_if_it_were_alone,_with_no_background_or_free_carriers,_as_a_point_charge_in_the_film's_calculated_static_permittivity_eV": 0.24, "mean_seconds_for_one_hole_on_16_vCPUs,_with_the_last_two_starting_from_r²SCAN's_orbitals": {"the start in PBEsol": 226, "r²SCAN": 207, "LAK": 269, "HSE06": 2441}, "run_times": ["r²SCAN ground state, with core levels and field gradients, in VASP, 2 runs (162 atoms): 536 to 645 s each on 16 vCPUs (AMD EPYC).", "single points with a core hole in r²SCAN, then LAK, then HSE06, in VASP, 2 runs (162 atoms): 2,383 to 3,906 s each on 16 vCPUs (AMD EPYC, Intel Xeon).", "LAK ground state, with core levels and field gradients, in VASP (162 atoms): 380 s on 16 vCPUs (Intel Xeon).", "HSE06 ground state, with core levels and field gradients, in VASP (162 atoms): 3,400 s on 16 vCPUs (AMD EPYC)."]}